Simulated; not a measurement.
{"formula": "KTl3Br4", "space_group": "Cmmm", "property": "spin–orbit splittings at the band edges", "method": {"name": "r²SCAN with spin–orbit coupling", "program": "dft", "known_error": "In our tests on 11 semiconductors with no atom heavier than tellurium, r²SCAN's split-off energies were typically 5% under the measured ones (in Carrier and Wei, arXiv:cond-mat/0403409), while its gaps are usually too narrow, and its spin splittings have had only one test against measurement (Sakano et al., arXiv:1205.3005)."}, "notes": ["The bands, and so the gap, were made self-consistent with spin–orbit coupling, with no atom moved.", "The crystal has an inversion, which with time reversal keeps every level twofold, so no band's spins are split.", "Coordinates of k are in the reciprocal axes of the conventional cell.", "The remaining notes are on the crystal's structure and ground state.", "Without spin–orbit coupling, the gap in r²SCAN+rVV10 of a halide of Tl or Pb is typically about 10% too narrow.", "With spin–orbit coupling a gap in r²SCAN+rVV10 is usually too narrow, so it needn't be nearer the real one than the gap without."], "structure": {"cell": {"a": 9.35, "b": 13.176, "c": 4.644}, "sites": [["K", "2a", 0, 0, 0], ["Tl", "2b", 0.5, 0, 0], ["Tl", "4f", 0.25, 0.25, 0.5], ["Br", "4h", 0.2451, 0, 0.5], ["Br", "4i", 0, 0.2473, 0]], "relaxed_in": "r²SCAN+rVV10", "starting_structure": "a calculated one from the Alexandria database"}, "values": {"r²SCAN_gap_without_the_coupling_eV": 2.57, "r²SCAN_gap_with_the_coupling_eV": 2.24, "valence_top_at": "Γ", "conduction_bottom_at": "zone-boundary point k = (0, 1, 0.5)", "valence_spin_splitting_meV": 0, "valence_spin_splitting_coefficient_α_eV_Å": 0, "conduction_spin_splitting_meV": 0, "conduction_spin_splitting_coefficient_α_eV_Å": 0}, "ground_state": {"method": "r²SCAN+rVV10", "program": "dft", "energy_above_hull_meV_per_atom": 26, "magnetic_order": "none"}, "notes_on_the_results": {"notes": ["Without the coupling, neither edge is a threefold level that lies clear of the other bands, so no split-off energy is given."]}, "run_times": {"this_property": ["r²SCAN single point, 2 runs (8 atoms): 6 s (32 k-points) and 8 s (128 k-points) on 4 vCPUs.", "r²SCAN single point with band energies, 2 runs (8 atoms, 32 k-points): 6 s (bands at 27 k-points) and 12 s (bands at 79 k-points) on 4 vCPUs (AMD EPYC).", "r²SCAN+SOC single point with band energies (8 atoms, 32 k-points, with a search for the band edges over many further k-points): 9 s on 16 vCPUs (AMD EPYC).", "Together these used 4.5 vCPU-minutes."]}}